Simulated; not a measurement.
{"formula": "Rb3K2IO6", "space_group": "C2/m", "property": "band gap", "method": {"name": "HSE06, without phonons or spin–orbit coupling, but for the values that name the coupling", "program": "dft", "known_error": "In our tests on 150 semiconductors to which it gave 1 to 4 eV, HSE06 missed the measured gap by 0.3 eV on average, and was up to about 1 eV too narrow in ionic ones."}, "notes": ["The change that spin–orbit coupling makes to the gap is from HSE06 made self-consistent with it.", "Coordinates of k are in the reciprocal axes of the conventional cell."], "values": {"band_gap_eV": 3.45, "gap_type": "indirect, but nearly direct", "valence_top_at": "zone-boundary point k = (0.5, 0.5, 0)", "conduction_bottom_at": "Γ", "least_direct_gap_eV": 3.47, "least_direct_gap_at": "Γ", "band_gap_with_spin_orbit_eV": 3.46, "least_direct_gap_with_spin_orbit_eV": 3.48}, "structure": {"cell": {"a": 6.507, "b": 11.102, "c": 6.475, "beta": 109.46}, "sites": [["Rb", "2a", 0, 0, 0], ["Rb", "4g", 0, 0.3252, 0], ["K", "4h", 0, 0.1653, 0.5], ["I", "2d", 0, 0.5, 0.5], ["O", "4i", 0.3229, 0, 0.6842], ["O", "8j", 0.1814, 0.378, 0.6794]], "relaxed_in": "r²SCAN", "starting_structure": "a calculated one from the Alexandria database"}, "ground_state": {"method": "r²SCAN", "program": "dft", "energy_above_hull_meV_per_atom": 1, "band_gap_eV": 2.39, "band_gap_with_spin_orbit_eV": 2.4, "magnetic_order": "none"}, "run_times": {"this_property": ["HSE06 single point with band energies, 2 runs (12 atoms): 8 s (3×3×3 k-mesh, bands at 2 k-points) and 14 s (36 k-points, bands at 4 k-points) on 16 vCPUs (AMD EPYC).", "HSE06+SOC single point with band energies (12 atoms, 3×3×3 k-mesh, bands at 2 k-points): 66 s on 16 vCPUs (AMD EPYC).", "Together these used 23 vCPU-minutes."]}}